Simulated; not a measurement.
{"formula": "TiZn5", "space_group": "Immm", "property": "plasma frequency and Fermi velocity", "method": {"name": "r²SCAN", "program": "The DFT code and BoltzTraP2 26.3.1", "known_error": "In our tests on 28 metals, its plasma frequencies missed the measured ones by 13% in the median and were mostly too high, most of all in the magnets Fe and FeSn, at 1.7 and 2.6 times the measured."}, "notes": ["BoltzTraP2 interpolated the bands from 2414 irreducible k-points. The sums over the Fermi surface are at 300 K, without spin–orbit coupling, averaged over magnetic domains. The plasma frequency is Drude's, unscreened. All electrons are taken to have one mean free path λ, which isn't calculated. Correlations that make electrons heavier are left out.", "These are the figures of the magnetic order that is given, and can change much with that order.", "The remaining notes are on the crystal's structure and ground state.", "r²SCAN can give a metal moments that are too large, or that the real one lacks, and can choose the wrong order."], "caution": "The crystal's structure or ground state is in some doubt; see the notes after the results.", "values": {"plasma_frequency_eV": 3.72, "rms_fermi_velocity_1e5_m_per_s": 4.14, "resistivity_times_mean_free_path_1e-16_ohm_m2": 17.2, "lowest_plasma_frequency_eV": 3.35, "highest_plasma_frequency_eV": 3.98, "resistivity_times_mean_free_path_along_best_axis_1e-16_ohm_m2": 15.0, "resistivity_times_mean_free_path_along_worst_axis_1e-16_ohm_m2": 21.8}, "structure": {"cell": {"a": 4.147, "b": 5.567, "c": 7.724}, "sites": [["Ti", "2a", 0, 0, 0], ["Zn", "2d", 0.5, 0, 0.5], ["Zn", "8l", 0, 0.2497, 0.3361]], "relaxed_in": "r²SCAN", "starting_structure": "a calculated one from the Alexandria database"}, "ground_state": {"method": "r²SCAN", "program": "dft", "energy_above_hull_meV_per_atom": 61, "magnetic_order": "antiferromagnetic", "kind_of_order_is_decided_in_this_method": false}, "notes_on_the_results": {"notes": ["The plasma frequency is 3.98 eV along c, 3.79 along b and 3.35 along a, with a root mean square of 3.72. On their own k-mesh, these sums have 0.46 states per eV and atom at the Fermi level.", "The resistivity times λ is 15.0 × 10⁻¹⁶ Ω m² along c, 16.1 along b and 21.8 along a, with a harmonic mean of 17.2.", "The remaining notes are on the crystal's structure and ground state.", "Another structure of this formula, one from Alexandria in space group Cmmm, lies 44 meV per atom below the crystal.", "The magnetic order is undecided, since the lowest states are too close to rank with confidence."]}, "run_times": {"this_property": ["r²SCAN single point with band energies, 8 runs (12 atoms, 576 k-points, spin-polarised): from 29 s (bands at 320 k-points) to 2.0 min (bands at 1,207 k-points) on 16 vCPUs, summing to 7.1 min.", "BoltzTraP2, band interpolation and Boltzmann transport, 4 runs (12 atoms, 14 bands): from 7 s (111 irreducible k-points) to 31 s (2,414 irreducible k-points) on 4 vCPUs (Intel Xeon), summing to 60 s.", "Together these used 2.0 vCPU-hours."]}}